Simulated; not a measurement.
{"material": "A free film of monoclinic (P2₁/c) Hf0.5Zr0.5O2 with (-101) faces, 8 layers of cations thick, at its crystal's own lattice, with 2 × (O replaced by 2 F) on each face of the cell", "series": ["A free film of monoclinic (P2₁/c) Hf0.5Zr0.5O2 with (-101) faces, 8 layers of cations thick, at its crystal's own lattice, with both faces ended alike. What changes is the ending.", "A free film of a compound in the phase monoclinic (P2₁/c) with (-101) faces, 8 layers of cations thick, at its crystal's own lattice, with 2 × (O replaced by 2 F) on each face of the cell. What changes is the compound.", "A free film of Hf0.5Zr0.5O2 with faces that come from the fluorite cube's {110}, 8 layers of cations thick, at its crystal's own lattice, with 2 × (O replaced by 2 F) on each face of the cell. What changes is the phase and its face.", "A free film of monoclinic (P2₁/c) Hf0.5Zr0.5O2 with (-101) faces, 8 layers of cations thick, at its crystal's own lattice, with n × (O replaced by 2 F) on each face of the cell. What changes is the number n."], "method": "Plane-wave PAW DFT in VASP 6.6.1, with static nuclei and a 600 eV cutoff, on a neutral periodic film of Zr8Hf8O28F8 with 14 Å of vacuum and a dipole correction. It was cut from the crystal's r²SCAN+rVV10 structure (indexed on a cell of 5.107, 5.209 and 5.268 Å at 90.0°, 99.2° and 90.0°), with a face of 5.209 × 6.726 Å at 90.0°. Hf and Zr fill alternate planes, which cross the film. Energies are on a 2×1 k-mesh that is shifted off Γ. Levels are on a 2×2 one with Γ, which can miss a band's edge, and so are HSE06's energies, as differences from r²SCAN+rVV10's. One-shot HSE06 is HSE06's energy and levels on r²SCAN+rVV10's orbitals, without self-consistency. There is no vibrational energy, substrate or electrode. The learned potential PET-MAD, with an electrostatic term of ours, relaxed 692 arrangements of a face on 2 cuts of the crystal, with the inside held, and then 59 whole films. It also relaxed 4 starts made from the forms that like films take at another thickness or strain, in a smaller cell or in a like compound, or from its own with Hf and Zr exchanged. With steps from PET-MAD, r²SCAN+rVV10 relaxed 4 structures, and this is the lowest that keeps the phase. The others ended +0.07, +0.10 and +0.12 eV from it. No larger cell was searched, and no other phase unless this film or a like one fell into it. Every atom was free, with no symmetry. The other functionals' values are single points on that structure and on its crystal's. By our own marks, a film keeps its phase if at most a twentieth of its middle layers' bonds break, as few are new, and as vectors they lie within 0.42 Å of the crystal's on average. A bond that moves by over 1.2 Å counts as broken.", "known_errors": ["We have no measured energy for this sort of ending.", "The crystals' ionisation energies in HSE06, one-shot or self-consistent, against 9 from photoemission on oxides and GaN: 7% off on average (our mark is 10%), and 3 are too large in size; the changes between them are 71% off (mark 50%), and 24 of 27 go the right way. This missed our marks.", "A search with twice the effort, from another seed, found a lower form, by over 0.02 J/m², in 3 of 34 films with an ending or moved ions that keep their phase. The largest gain was 0.09 J/m², or 8% of their mean surface energy.", "The records give the forms so found, but a film with no such start may have missed as much.", "In PBEsol, Quantum ESPRESSO's energies for each area differ from VASP's by 1.1% on average, in 82 of our bare films.", "On average over the 306 of our bare Hf0.5Zr0.5O2 films that had both, one-shot HSE06 differs from self-consistent HSE06 by 0.2% in the energy for each area, +0.05 eV (+0.6%) in the ionisation energy and +0.13 eV (+2.4%) in the gap."], "thickness_at_the_crystal's_density_nm": 1.58, "r²SCAN+rVV10_phase": "Of the 78 bonds that its middle has as cut, it has broken 0, and it has made 0 new. As vectors they lie 0.05 Å from the crystal's. The coordination there is 6.7. So it keeps its phase.", "energies": {"about": "The film's energy over that of its crystal and the gases, for the area of its two faces, so it's their mean. The cell takes up 8 HF and gives off 4 H2O, as free molecules at 0 K.", "surface_energy_J_per_m2": {"r²SCAN+rVV10": -0.384, "r²SCAN": -0.573, "PBEsol": -0.462, "LDA": -0.454, "one-shot HSE06": -0.552}, "the_compound's_usual_phase": "monoclinic (P2₁/c)", "the_film's_energy_over_that_phase's_crystal_and_the_gases_meV_per_cation": {"r²SCAN+rVV10": -105.0, "r²SCAN": -156.7, "PBEsol": -126.2, "LDA": -124.1, "one-shot HSE06": -150.9}, "coverage": "5.71 × (O replaced by 2 F) per nm²", "energy_of_the_change_from_the_bare_film_eV": {"for": "each (O replaced by 2 F)", "r²SCAN+rVV10": -2.307, "r²SCAN": -2.297, "PBEsol": -2.039, "LDA": -2.222, "one-shot HSE06": -2.15, "methods_agree_on_the_sign": "yes"}}, "r²SCAN+rVV10_stress": {"about": "The film's stress beyond its crystal's, as the mean of its two faces. It's positive where a face would shrink, and x is along the cell's first axis.", "surface_stress_N_per_m": {"xx": -0.82, "yy": -0.94, "xy": 0.0}}, "levels_eV": {"the_top's_vacuum_over_the_bottom's": {"r²SCAN+rVV10": 0.0, "r²SCAN": 0.0, "PBEsol": 0.0, "LDA": 0.0}, "about_the_edges": "Against the vacuum beside each face. The film's own edges are its last filled and first empty levels, wherever in the film they lie. The crystal's edges are those of the bulk, placed by the mean potential at the middle layers' cations, so they leave out surface states and confinement.", "the_film's_own_edges": {"r²SCAN+rVV10": {"top": {"ionisation_energy": 9.22, "electron_affinity": 4.83}, "bottom": {"ionisation_energy": 9.22, "electron_affinity": 4.83}, "gap": 4.39}, "one-shot HSE06": {"top": {"ionisation_energy": 9.96, "electron_affinity": 4.38}, "bottom": {"ionisation_energy": 9.96, "electron_affinity": 4.38}, "gap": 5.58}}, "the_crystal's_edges": {"r²SCAN+rVV10": {"top": {"ionisation_energy": 9.18, "electron_affinity": 4.92}, "bottom": {"ionisation_energy": 9.18, "electron_affinity": 4.92}, "gap": 4.27}, "one-shot HSE06": {"top": {"ionisation_energy": 9.92, "electron_affinity": 4.47}, "bottom": {"ionisation_energy": 9.92, "electron_affinity": 4.47}, "gap": 5.45}}, "change_in_the_crystal's_ionisation_energy_from_the_bare_film_as_the_faces'_mean": {"r²SCAN+rVV10": 2.48, "one-shot HSE06": 2.48, "methods_agree_on_the_sign": "yes"}}, "r²SCAN+rVV10_structure": {"about": "Coordinations are Hoppe's effective ones, with their weighted bond lengths. An anion's charge is Bader's, with its hydrogens'. A face's anions are those down to 1.2 Å under its outer layer of cations.", "space_group_within_0.05_A": "P2_1", "its_cut_leaves_two_like_faces": true, "the_crystal": {"coordination": 6.7, "bond_A": 2.134, "bader_charge_e": 2.66, "anions": ["4 O on 3 cations at 2.09 Å, -1.31 e", "4 O on 4 cations at 2.20 Å, -1.36 e"]}, "layers_of_cations_from_the_top": {"coordination": [5.8, 6.7, 6.7, 6.7, 6.7, 6.7, 6.7, 5.8], "bond_A": [2.052, 2.124, 2.131, 2.133, 2.133, 2.131, 2.124, 2.052], "bader_charge_e": [2.72, 2.67, 2.66, 2.66, 2.66, 2.66, 2.67, 2.72]}, "spacings_between_them_A": [1.98, 1.999, 1.973, 1.987, 1.973, 1.998, 1.98], "their_changes_from_the_crystal's_percent": [0.5, 1.0, 0.1, 0.5, 0.1, 1.0, 0.5], "each_face's_anions_and_any_foreign_ones_inside": {"top": ["2 F on 1 cation at 1.90 Å, -0.68 e", "1 F on 2 cations at 2.10 Å, -0.73 e", "1 F on 3 cations at 2.25 Å, -0.79 e", "3 O on 3 cations at 2.07 Å, -1.29 e"], "bottom": ["2 F on 1 cation at 1.90 Å, -0.68 e", "1 F on 2 cations at 2.10 Å, -0.73 e", "1 F on 3 cations at 2.25 Å, -0.79 e", "3 O on 3 cations at 2.07 Å, -1.29 e"]}, "cell_A": [[5.209, 0.0, 0.0], [0.0, 6.726, 0.0], [0.0, 0.0, 32.2]], "fractional_positions": {"F": "0.9822 0.1214 0.7821; 0.2946 0.6196 0.7498; 0.8096 0.8015 0.7401; 0.2548 0.2938 0.7087; 0.7542 0.2248 0.2913; 0.3091 0.7171 0.2599; 0.7937 0.8987 0.2502; 0.4821 0.3962 0.2179", "Zr": "0.9443 0.0946 0.7238; 0.4527 0.8685 0.6462; 0.9559 0.6116 0.6004; 0.4579 0.3881 0.5225; 0.9578 0.1309 0.4774; 0.4556 0.9074 0.3995; 0.9523 0.6504 0.3537; 0.4438 0.4240 0.2762", "O": "0.7893 0.3792 0.7142; 0.1610 0.8996 0.6895; 0.6537 0.0603 0.6819; 0.7394 0.6470 0.6570; 0.2549 0.5695 0.6528; 0.3313 0.1592 0.6259; 0.8310 0.3196 0.6194; 0.7583 0.9075 0.5958; 0.2428 0.8325 0.5886; 0.1619 0.4165 0.5640; 0.6615 0.5834 0.5590; 0.7432 0.1644 0.5346; 0.2590 0.0918 0.5273; 0.3340 0.6797 0.5027; 0.8340 0.8394 0.4973; 0.7588 0.4273 0.4727; 0.2432 0.3547 0.4654; 0.1611 0.9356 0.4410; 0.6618 0.1025 0.4359; 0.7424 0.6864 0.4114; 0.2580 0.6115 0.4042; 0.3307 0.1995 0.3806; 0.8311 0.3597 0.3741; 0.7545 0.9493 0.3472; 0.2390 0.8719 0.3430; 0.1530 0.4585 0.3180; 0.6603 0.6191 0.3106; 0.2887 0.1395 0.2858", "Hf": "0.0383 0.6092 0.7076; 0.5529 0.3506 0.6622; 0.0433 0.1271 0.5838; 0.5430 0.8716 0.5392; 0.0429 0.6475 0.4608; 0.5430 0.3919 0.4162; 0.0524 0.1683 0.3378; 0.5376 0.9095 0.2924"}}, "notes_on_the_results": {"doubts": ["The bare film that its change counts from lies on another cut of the crystal, so that change includes rearranging the film from one cut to the other."]}, "run_times": ["a crystal's r²SCAN+rVV10 relaxation in VASP, with steps from PET-MAD (12 atoms): 255 s on 16 vCPUs (AMD EPYC).", "a search of the faces with the learned potential PET-MAD, 6 runs (48 to 52 atoms): 115 to 491 s each on 16 vCPUs (AMD EPYC, Intel Xeon).", "a film's r²SCAN+rVV10 relaxation in VASP, with steps from PET-MAD, 10 runs (48 to 52 atoms): 436 to 1,491 s each on 16 vCPUs (AMD EPYC, Intel Xeon).", "relaxations with the learned potential PET-MAD, 4 runs (48 to 52 atoms): 25 to 52 s each on 8 vCPUs (AMD EPYC).", "a film's single points in VASP, in r²SCAN+rVV10, r²SCAN, PBEsol and the LDA, with Bader's charges by critic2, 2 runs (48 to 52 atoms): 437 to 630 s each on 16 vCPUs (Intel Xeon).", "a film's one-shot HSE06 single point in VASP, after one in r²SCAN+rVV10, 2 runs (48 to 52 atoms): 672 to 971 s each on 16 vCPUs (AMD EPYC).", "a crystal's single points in VASP, in r²SCAN+rVV10, r²SCAN, PBEsol and the LDA, with Bader's charges by critic2 (12 atoms): 119 s on 8 vCPUs (Intel Xeon).", "a crystal's one-shot HSE06 single point in VASP, after one in r²SCAN+rVV10, 2 runs (12 atoms): 100 to 210 s each on 8 vCPUs (AMD EPYC, Intel Xeon).", "a crystal's single points in VASP, in r²SCAN+rVV10, r²SCAN, PBEsol and the LDA, with Bader's charges by critic2 (12 atoms): 322 s on 16 vCPUs (AMD EPYC).", "a film's HSE06 single point in VASP, after one in r²SCAN+rVV10 (48 atoms): 4,838 s on 32 vCPUs (Intel Xeon).", "a crystal's HSE06 single point in VASP, after one in r²SCAN+rVV10 (12 atoms): 904 s on 16 vCPUs (AMD EPYC).", "a molecule's r²SCAN+rVV10 relaxation in VASP, and its single points in the other functionals, 2 runs (2 to 3 atoms): 457 to 496 s each on 16 vCPUs (AMD EPYC)."]}